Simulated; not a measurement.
{"formula": "C22H12N2", "space_group": "P2_1/c", "property": "band gap", "method": {"name": "HSE06, without phonons or spin–orbit coupling, but for the values that name the coupling", "program": "dft", "known_error": ""}, "notes": ["HSE06's band edges were sought on its k-mesh, at points where the ground state's bands lie at or near their edges, and where its own levels pointed to a narrower gap. So a place that symmetry doesn't fix is usually taken from those bands, and is only rough.", "Coordinates of k are in the reciprocal axes of the conventional cell."], "values": {"band_gap_eV": 2.37, "gap_type": "indirect", "valence_top_at": "Γ", "conduction_bottom_at": "near k = (0.5, 0, −0.24)", "least_direct_gap_eV": 2.65, "least_direct_gap_at": "Γ", "band_gap_with_spin_orbit_eV": 2.37}, "structure": {"cell": {"a": 3.684, "b": 25.233, "c": 8.166, "beta": 112.29}, "sites": [["C", "4e", 0.0782, 0.0674, 0.1505], ["C", "4e", 0.1146, 0.1625, 0.1311], ["C", "4e", 0.0709, 0.0227, 0.5433], ["C", "4e", 0.2002, 0.0642, 0.6208], ["C", "4e", 0.2425, 0.1164, 0.2243], ["C", "4e", 0.1818, 0.6606, 0.5405], ["C", "4e", 0.248, 0.1604, 0.6258], ["C", "4e", 0.209, 0.5646, 0.5163], ["C", "4e", 0.3626, 0.1116, 0.7087], ["C", "4e", 0.3244, 0.707, 0.641], ["C", "4e", 0.3434, 0.6111, 0.6158], ["H", "4e", 0.0247, 0.1619, 0.4929], ["H", "4e", 0.1801, 0.0317, 0.2279], ["H", "4e", 0.2351, 0.201, 0.1837], ["H", "4e", 0.2012, 0.745, 0.5835], ["H", "4e", 0.3376, 0.5269, 0.5722], ["H", "4e", 0.4708, 0.1169, 0.3556], ["N", "4e", 0.3996, 0.2072, 0.6986]], "relaxed_in": "r²SCAN+rVV10", "starting_structure": "a measured one from the Crystallography Open Database"}, "ground_state": {"method": "r²SCAN+rVV10", "program": "dft", "energy_above_hull_meV_per_atom": 292, "band_gap_eV": 1.81, "magnetic_order": "none"}, "notes_on_the_results": {"notes": ["Spin–orbit coupling doesn't change the gap in r²SCAN on this structure, and so is taken not to change HSE06's.", "The remaining notes are on the crystal's structure and ground state.", "Its volume ends 7% smaller than in the measured structure from which it began. The calculation leaves out thermal and zero-point expansion."]}, "run_times": {"this_property": ["HSE06 single point with band energies (72 atoms, 18 k-points, bands at 7 k-points): 21 s on 32 vCPUs (AMD EPYC).", "r²SCAN single point, 2 runs (72 atoms): 13 s (18 k-points) and 29 s (56 k-points) on 16 vCPUs (Intel Xeon).", "r²SCAN single point with band energies, 3 runs (72 atoms, 18 k-points): from 14 s (bands at 28 k-points) to 25 s (bands at 69 k-points) on 16 vCPUs (Intel Xeon), summing to 53 s.", "r²SCAN+SOC single point with band energies (72 atoms, 18 k-points, with a search for the band edges over many further k-points): 44 s on 16 vCPUs (Intel Xeon).", "Together these used 48 vCPU-minutes.", "Of these, the runs added for a study of the band edges with spin–orbit coupling (methods run: r²SCAN, r²SCAN+SOC) used 37 vCPU-minutes.", "A calculation may also rest on runs that weren't added for it."]}}